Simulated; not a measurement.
{"formula": "ZrIrP", "space_group": "P-62m", "property": "band gap", "method": {"name": "HSE06, without phonons or spin–orbit coupling", "program": "dft", "known_error": "In our tests HSE06 closed several narrow gaps, of up to 0.3 eV, and an optical one of 0.75 eV. A zero can also be false where the real crystal has a lower symmetry."}, "notes": ["An atomic sphere holds only a third to three quarters of a 4d or 5d ion's spin."], "caution": "The crystal's structure or ground state is in some doubt; see the notes after the results.", "values": {"band_gap_eV": 0.0, "sizes_of_the_largest_moments_within_atomic_spheres_μB": {"Ir": 0.2}}, "structure": {"cell": {"a": 6.406, "c": 3.917}, "sites": [["Zr", "3f", 0.4092, 0, 0], ["Ir", "3g", 0.7439, 0, 0.5], ["P", "1a", 0, 0, 0], ["P", "2d", "1/3", "2/3", 0.5]], "relaxed_in": "r²SCAN", "starting_structure": "a calculated one from the Alexandria database"}, "ground_state": {"method": "r²SCAN", "program": "dft", "energy_above_hull_meV_per_atom": 72, "band_gap_eV": 0.0, "band_gap_with_spin_orbit_eV": 0.0, "magnetic_order": "ferromagnetic", "kind_of_order_is_decided_in_this_method": false}, "notes_on_the_results": {"notes": ["Neither spin has a gap at the Fermi level in HSE06.", "The remaining notes are on the crystal's structure and ground state.", "The crystal lies 72 meV per atom above another structure of this formula, one built by analogy with a form of ZrRhP, in space group Pnma.", "The magnetic order is undecided, since the lowest states are too close to rank with confidence. DFT often gives a metal weak moments that the real one lacks, so this one's may not be real.", "The moments vanish in a run with spin–orbit coupling, so the magnetic order that is given may exist only without it."]}, "run_times": {"this_property": ["HSE06 single point with band energies (9 atoms, 175 k-points, bands at 14 k-points, spin-polarised): 2.8 min on 16 vCPUs (Intel Xeon)."]}}